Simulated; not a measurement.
{"formula": "La2Pd3ZnGa4", "space_group": "P-4m2", "property": "electric field gradients and quadrupole couplings", "method": {"name": "r²SCAN", "program": "our DFT code", "known_error": "In our tests on 74 crystals, 83 quadrupole couplings of various elements lay typically 10% from the measured ones, and within 25% four times in five, though small ones can be far off."}, "notes": ["The gradients are for atoms at rest. Vzz is the tensor's principal value of largest size. A coupling is the size of eQVzz/h, for the isotope's tabulated quadrupole moment Q (Stone, IAEA, INDC(NDS)-0833, 2021). A site's number counts its element's sites in the structure's order."], "caution": "Some of these results are doubtful; see the notes after them.", "values": {"sites": {"La": {"Vzz_1e21_V_per_m2": 6.03, "asymmetry": 0.04, "isotope": "139La", "quadrupole_coupling_size_MHz": 30.0, "highest_NQR_line_MHz": 6.44}, "Pd1": {"Vzz_1e21_V_per_m2": 3.46, "asymmetry": 0.0, "isotope": "105Pd", "quadrupole_coupling_size_MHz": 55.1, "highest_NQR_line_MHz": 16.5}, "Pd2": {"Vzz_1e21_V_per_m2": 1.3, "asymmetry": 0.5, "isotope": "105Pd", "quadrupole_coupling_size_MHz": 20.8, "highest_NQR_line_MHz": 5.96}, "Zn": {"Vzz_1e21_V_per_m2": -1.49, "asymmetry": 0.0, "isotope": "67Zn", "quadrupole_coupling_size_MHz": 4.41, "highest_NQR_line_MHz": 1.32}, "Ga1": {"Vzz_1e21_V_per_m2": -2.07, "asymmetry": 0.0, "Vzz_axis": "along c", "isotope": "69Ga", "quadrupole_coupling_size_MHz": 8.55, "highest_NQR_line_MHz": 4.28}, "Ga2": {"Vzz_1e21_V_per_m2": -1.72, "asymmetry": 0.0, "Vzz_axis": "along c", "isotope": "69Ga", "quadrupole_coupling_size_MHz": 7.11, "highest_NQR_line_MHz": 3.55}, "Ga3": {"Vzz_1e21_V_per_m2": 0.49, "asymmetry": 0.69, "Vzz_axis": "at right angles to c", "isotope": "69Ga", "quadrupole_coupling_size_MHz": 2.02, "highest_NQR_line_MHz": 1.08}}}, "structure": {"cell": {"a": 4.378, "c": 10.252}, "sites": [["La", "2g", 0, 0.5, 0.2496], ["Pd", "1a", 0, 0, 0], ["Pd", "2g", 0, 0.5, 0.626], ["Zn", "1b", 0.5, 0.5, 0], ["Ga", "1c", 0.5, 0.5, 0.5], ["Ga", "1d", 0, 0, 0.5], ["Ga", "2g", 0, 0.5, 0.8697]], "relaxed_in": "r²SCAN", "starting_structure": "a calculated one from the Alexandria database"}, "ground_state": {"method": "r²SCAN", "program": "our DFT code", "energy_above_hull_meV_per_atom": 21, "magnetic_order": "none"}, "notes_on_the_results": {"notes": ["At Ga3, a coarser mesh of k-points changes the gradient by 12%.", "By Löwdin's projections, Ga1's p orbital along the axis of Vzz holds 0.79 electrons, and the two across it 0.71 each on average; Ga2's p orbital along the axis of Vzz holds 0.78 electrons, and the two across it 0.71 each on average; Ga3's p orbital along the axis of Vzz holds 0.81 electrons, and the two across it 0.89 each on average. These counts move charge from anions to cations, so they compare only between sites with like neighbours, and to about 0.03 electron. In our tests an imbalance of under 0.2 electron followed the gradient poorly.", "The gradient at Pd1 and Pd2 is what is left of large parts that cancel. In our repeats of gradients over 0.3 × 10²¹ V/m² that passed our other checks, our DFT code's and VASP's sizes differed by over a quarter at 3 of 36 sites of Pd and 12 of 55 of Pt.", "At La, Pd1, Pd2 and Zn, a coarser mesh of k-points may change the gradient by up to a quarter, or by 0.04 × 10²¹ V/m² where it is small."]}, "run_times": {"this_property": ["Our DFT code, r²SCAN single point with electric field gradients, 2 runs (10 atoms): 18 s (968 k-points) and 31 s (2,028 k-points) on 16 vCPUs (AMD EPYC).", "Our DFT code, r²SCAN single point (10 atoms, 432 k-points): 52 s on 4 vCPUs (Intel Xeon).", "Together these used 17 vCPU-minutes."]}}